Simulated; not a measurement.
{"formula": "La2RhIr", "space_group": "Amm2", "property": "optical response and colour of a metal", "method": {"name": "r²SCAN", "program": "dft", "known_error": "In our tests on 21 metals, its reflectance near 633 nm missed the measured one by 4 percentage points in the median, but by 19 to 28 in copper, TiN and AuAl₂, and in an earlier test by 38 in VN."}, "notes": ["The spectrum is that of independent particles, without local fields or spin–orbit coupling. The free electrons' damping isn't calculated, but taken as 0.1 eV. The transitions between bands are smeared by 0.1 eV, and their lifetimes, which would smooth peaks and dips, are left out.", "A reflectance is a flat surface's at normal incidence, and the colour is that of its mirror reflection in daylight. They and ε are means over polarisations. The film is free-standing and has that mean ε, and the sunlight is AM1.5G. The sphere is far smaller than the wavelength, and a value for a range is a mean over photon energy.", "r²SCAN misplaces the f levels of La, so the transitions from or to them are unreliable.", "The lowest plasmon is taken as the first energy at which ε₁ rises through zero with an ε₂ under 2, or under 5 if that zero is sharp. The strongest peak of energy loss can lie far higher. Over 8 eV ε₁ often grazes zero, so the plasmon can be many eV wide, and another zero could have counted. Its energy hasn't been tested against measurement."], "values": {"unscreened_plasma_energy_of_free_electrons_eV": 2.47, "least_unscreened_plasma_energy_over_polarisations_eV": 1.94, "polarisation_of_plasmon_and_onset": "along a", "lowest_plasmon_eV": 10.77, "interband_onset_eV": null, "reflectance_percent": {"450 nm": 57, "550 nm": 60, "633 nm": 59, "650 nm": 59}, "permittivity_at_633_nm": {"ε1": 2.2, "ε2": 29}, "interband_ε2": {"0.5 eV": 45, "0.75 eV": 42, "1 eV": 39, "1.25 eV": 39, "1.5 eV": 38, "2 eV": 28, "3 eV": 18, "5 eV": 8.8}, "colour_CIELAB": {"L*": 82, "a*": -2, "b*": 2, "C*": 3}, "sunlight_absorbed_by_an_opaque_piece_percent": 41, "daylight_through_a_10_nm_film_percent": 16, "width_of_hyperbolic_range_eV": 0.0, "absorption_of_a_small_sphere_in_water_um2_per_um3": {"400 to 700 nm": 12, "700 to 1350 nm": 3.2}, "mean_interband_ε2_from_800_to_2500_nm": 40}, "structure": {"cell": {"a": 4.173, "b": 4.007, "c": 11.369}, "sites": [["La", "2a", 0, 0, 0], ["La", "2b", 0.5, 0, 0.2799], ["Rh", "2a", 0, 0, 0.7267], ["Ir", "2b", 0.5, 0, 0.5552]], "relaxed_in": "r²SCAN", "starting_structure": "a calculated one from the Alexandria database"}, "ground_state": {"method": "r²SCAN", "program": "dft", "energy_above_hull_meV_per_atom": 48, "magnetic_order": "none"}, "notes_on_the_results": {"notes": ["The free electrons' plasma energy is 2.47 eV (3.2 along a, 2.1 along b and 1.9 along c). The plasmon is given for light polarised along a, where the crystal conducts best. That polarisation's ε₁ first rises through zero at 0.41 eV, but with an ε₂ of 84 that is too damped to count as a plasmon. The lowest zero that is sharp, or has little loss, is the plasmon at 10.77 eV.", "For light polarised along a, the ε₂ of the transitions between bands is already over 1 at 0.3 eV, the lowest energy that is looked at, so no onset is given. A clear window, in which it stays under 1 just above the plasmon, is looked for only where the plasmon lies under 5 eV.", "At 633 nm, by axis, ε is −7.1 + 31i along a, 2.0 + 29i along b and 12 + 27i along c. Depending on the polarisation, it reflects 65% along a, 58% along b and 54% along c, a contrast of 11 points.", "The absorption of a small sphere of it in water has no strong, clear peak between 0.5 and 5 eV, but rises to 62 μm² per μm³ by 5 eV. The sphere's plasmon needs ε₁ near −3.5 and a small ε₂.", "From 1.42 eV to 2.61 eV, ε₁ is negative for one polarisation and positive for another, and that is the widest of several such stretches. But to count as hyperbolic it has to be larger in size than ε₂ in both, and no such range is 0.05 eV wide. Within that stretch it comes nearest at 2.08 eV, where ε is −7.1 + 28i along a, 1.8 + 28i along b and 11 + 28i along c.", "The remaining notes are on the crystal's structure and ground state.", "Another structure of this formula, one from Alexandria in space group P2_1/m, lies 6 meV per atom below the crystal."]}, "run_times": {"this_property": ["r²SCAN single point with independent-particle optics (4 atoms, 648 k-points, 324-point k-mesh for the optics, 91 bands, k·p interpolation between the k-points): 71 s on 4 vCPUs (AMD EPYC)."]}}